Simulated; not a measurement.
{"formula": "C16H16O6", "space_group": "P-1", "property": "relaxed structure and formation energy", "method": {"name": "r²SCAN+rVV10", "program": "dft", "known_error": "On molecular and organic crystals with hydrogen in our tests, none with a Hubbard U, it put 14 formation energies 0.1 eV per atom below their measured enthalpies, and made volumes 5% too small, on average. Its competing phases and elements may have used any of our builds. Put on one zero, their energies agreed within 0.13 meV per atom in nine of ten, but about one magnetic run in fifty ended in another state."}, "notes": ["The hull is built from a list of measured and predicted phases of these elements, in the same method. Most of those were relaxed by a learned potential and then loosely by DFT, which in a few left the potential's cell as it was.", "The formation energy leaves out zero-point energy, which matters with so much hydrogen.", "The cohesive energy is relative to free atoms, and not to free molecules.", "An organic compound can lie far above the hull and still keep, since its bonds change only over high barriers.", "The groups are judged by their atoms' distances, and leave out bonds to metals.", "A label such as C1 counts that element's sites, in the structure's order.", "The formation energy is relative to graphite, H₂ molecules and O₂ molecules.", "Our list of phases has no other structure of this formula, so none was compared.", "In a crystal of molecules, the gap in r²SCAN+rVV10 was typically 35 to 45% narrower than by G₀W₀ in our tests."], "structure": {"cell": {"a": 6.78, "b": 7.298, "c": 7.922, "alpha": 67.8, "beta": 73.83, "gamma": 73.55}, "sites": [["C", "2i", 0.0057, 0.2664, 0.4056], ["C", "2i", 0.1805, 0.4699, 0.1288], ["C", "2i", 0.2446, 0.6724, 0.0424], ["C", "2i", 0.3426, 0.0428, 0.8159], ["C", "2i", 0.3883, 0.8823, 0.7507], ["C", "2i", 0.3816, 0.2324, 0.6922], ["C", "2i", 0.4679, 0.26, 0.5082], ["C", "2i", 0.4797, 0.9035, 0.5607], ["H", "2i", 0.0593, 0.7267, 0.4547], ["H", "2i", 0.115, 0.7357, 0.6595], ["H", "2i", 0.1008, 0.7883, 0.0471], ["H", "2i", 0.1319, 0.1348, 0.4065], ["H", "2i", 0.28, 0.0278, 0.9607], ["H", "2i", 0.3437, 0.6838, 0.125], ["H", "2i", 0.339, 0.3559, 0.7478], ["H", "2i", 0.5059, 0.5932, 0.5862], ["O", "2i", 0.0867, 0.4486, 0.3048], ["O", "2i", 0.2056, 0.3477, 0.0523], ["O", "2i", 0.3514, 0.6942, 0.8578]], "relaxed_in": "r²SCAN+rVV10", "before_relaxation": {"source": "a measured one from the Crystallography Open Database", "space_group": "P-1", "cell": {"a": 7.066, "b": 7.482, "c": 8.075, "alpha": 67.84, "beta": 72.07, "gamma": 74.95}, "sites": [["C", "2i", 0.0171, 0.2631, 0.4048], ["C", "2i", 0.1838, 0.4713, 0.1248], ["C", "2i", 0.2418, 0.6718, 0.0406], ["C", "2i", 0.3442, 0.0391, 0.8137], ["C", "2i", 0.3851, 0.8846, 0.7493], ["C", "2i", 0.3904, 0.2226, 0.6918], ["C", "2i", 0.4769, 0.251, 0.5098], ["C", "2i", 0.4767, 0.9072, 0.5595], ["H", "2i", 0.0395, 0.7419, 0.4695], ["H", "2i", 0.0849, 0.7461, 0.6461], ["H", "2i", 0.1221, 0.7703, 0.0483], ["H", "2i", 0.126, 0.156, 0.3993], ["H", "2i", 0.2862, 0.0225, 0.9376], ["H", "2i", 0.3286, 0.6845, 0.1068], ["H", "2i", 0.3613, 0.327, 0.7364], ["H", "2i", 0.4947, 0.6261, 0.5687], ["O", "2i", 0.0918, 0.4456, 0.3003], ["O", "2i", 0.2115, 0.3549, 0.0489], ["O", "2i", 0.3441, 0.6996, 0.8543]]}}, "values": {"formation_energy_eV_per_atom": -0.313, "energy_above_hull_meV_per_atom": 226, "cohesive_energy_eV_per_atom": 4.99, "band_gap_eV": 3.11, "gap_is_direct": false, "least_direct_gap_eV": 3.26, "density_g_per_cm3": 1.48, "volume_Å3_per_atom": 8.99, "magnetic_order": "none", "covalent_groups_of_non_metals_per_formula_unit": {"C16H16O6": 1}, "dimensions_of_bonding": 0, "is_polar": false, "nearest_neighbours_Å": {"C–H": 1.08, "C–O": 1.21, "C–C": 1.37}, "neighbours": {"C1": "3 H at 1.09 Å and 1 O at 1.44 Å", "C2": "2 O at 1.21 and 1.33 Å (125° apart) and 1 C at 1.51 Å", "C3": "2 H at 1.10 Å (109° apart), 1 O at 1.41 Å and 1 C at 1.51 Å (O–C–C 109°)", "C4, C6 and C7": "1 H at 1.08 Å and 2 C at 1.37 to 1.41 Å (C–C–C 120 to 121°)", "C5": "1 O at 1.37 Å and 2 C at 1.38 and 1.43 Å", "C8": "3 C (1 at 1.41 and 2 at 1.43 Å)", "H1, H2, H3, H4, H5, H6, H7 and H8": "1 C at 1.08 to 1.10 Å", "O1 and O3": "2 C at 1.33 to 1.44 Å (116° apart)", "O2": "1 C at 1.21 Å"}, "lowest_mixture_of_other_formulas": [{"formula": "H2O", "space_group": "R-3", "share_of_atoms": 0.474, "formation_energy_eV_per_atom": -1.067, "structure_is_from": "the Materials Project"}, {"formula": "C", "share_of_atoms": 0.395}, {"formula": "CH4", "space_group": "I-43m", "share_of_atoms": 0.132, "formation_energy_eV_per_atom": -0.258, "structure_is_from": "the Materials Project"}], "energy_above_that_mixture_meV_per_atom": 226}, "measured": ["Measured at an unlisted temperature: a = 7.066 Å, b = 7.482 Å, c = 8.075 Å, α = 67.84°, β = 72.07° and γ = 74.95° (Mondal et al., CrystEngComm, 2008; COD 7202259). The relaxed volume is 8.0% smaller. In the measured cell, the relaxed fractional coordinates put every atom but H within 0.09 Å of its measured place, and every H within 0.27 Å. A measured place of H is often rough, above all where it was found with X-rays, which hardly see H and put it too near the atom that it is bonded to.", "Measured: volume 9.55 Å³/atom (120 K, diffraction).", "Measured: volume 9.77 Å³/atom (296 K, diffraction)."], "notes_on_the_results": {"notes": ["DFT reaches this structure both by itself and after a learned potential has taken the relaxation's first steps. No distortion of lower symmetry was looked for, except any that an order of spins or orbitals brings, so the crystal may be unstable against one.", "Its volume ends 8% smaller than in the measured structure from which it began. The calculation leaves out thermal and zero-point expansion.", "The strongest bonds, judged by their lengths, form separate C₁₆H₁₆O₆ groups, and the shortest contact between those is H–H at 2.13 Å. Between atoms other than H it is C–O at 3.06 Å.", "No moments survive from a start with parallel spins.", "The band gap is indirect, from the zone-boundary point k = (0.5, 0.5, 0.5) to the zone-boundary point k = (0.5, 0, 0). The least direct gap lies at a point near k = (0.22, 0.57, 0.52). Here k is in the reciprocal axes of the conventional cell."]}, "run_times": {"relaxation_and_ground_state": ["The learned potential PET-MAD, first guess at the structure, which DFT may not use (38 atoms): 22 s on 4 vCPUs (AMD EPYC).", "r²SCAN+rVV10 single point, 2 runs (38 atoms, 36 k-points, spin-polarised): 10 to 23 s each on 16 vCPUs (Intel Xeon).", "r²SCAN+rVV10 relaxation, 5 runs (38 atoms): from 7 s (36 k-points, 2 steps) to 23 s (3×3×3 k-mesh, 12 steps) on 16 vCPUs (Intel Xeon), summing to 87 s.", "r²SCAN+rVV10 single point with band energies, 3 runs (38 atoms, 36 k-points): from 10 s (bands at 30 k-points) to 14 s (bands at 67 k-points) on 16 vCPUs, summing to 38 s.", "Together these used 44 vCPU-minutes."]}}